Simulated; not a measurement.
{"formula": "Na3Sr2YbBi3", "space_group": "Amm2", "property": "plasma frequency and Fermi velocity", "method": {"name": "r²SCAN+rVV10", "program": "The DFT code and BoltzTraP2 26.3.1", "known_error": "In our tests on 28 metals, its plasma frequencies missed the measured ones by 13% in the median and were mostly too high, most of all in the magnets Fe and FeSn, at 1.7 and 2.6 times the measured."}, "notes": ["BoltzTraP2 interpolated the bands from 866 irreducible k-points. The sums over the Fermi surface are at 300 K, without spin–orbit coupling. The plasma frequency is Drude's, unscreened. All electrons are taken to have one mean free path λ, which isn't calculated. Correlations that make electrons heavier are left out.", "r²SCAN+rVV10 puts ytterbium's filled 4f states too high, so the real crystal may be a semiconductor, with no Fermi surface.", "The remaining notes are on the crystal's structure and ground state.", "r²SCAN binds trivalent Yb too weakly, by about 0.6 eV for each Yb atom beyond its usual error, and divalent YbCl₂ by 0.4, in our tests against measurement."], "caution": "Some of these results are doubtful; see the notes after them.", "values": {"plasma_frequency_eV": 0.44, "rms_fermi_velocity_1e5_m_per_s": 2.14, "resistivity_times_mean_free_path_1e-16_ohm_m2": null, "lowest_plasma_frequency_eV": 0.34, "highest_plasma_frequency_eV": 0.6, "resistivity_times_mean_free_path_along_best_axis_1e-16_ohm_m2": 639, "resistivity_times_mean_free_path_along_worst_axis_1e-16_ohm_m2": null}, "structure": {"cell": {"a": 4.866, "b": 14.086, "c": 8.323}, "sites": [["Na", "2a", 0, 0, 0], ["Na", "4d", 0, 0.1212, 0.3603], ["Sr", "4e", 0.5, 0.21, 0.0256], ["Yb", "2b", 0.5, 0, 0.6486], ["Bi", "2b", 0.5, 0, 0.2501], ["Bi", "4d", 0, 0.1604, 0.7351]], "relaxed_in": "r²SCAN+rVV10", "starting_structure": "a calculated one from the Open Quantum Materials Database"}, "ground_state": {"method": "r²SCAN+rVV10", "program": "dft", "energy_above_hull_meV_per_atom": 17, "magnetic_order": "none"}, "notes_on_the_results": {"notes": ["The plasma frequency is 0.60 eV along a, 0.35 along c and 0.34 along b, with a root mean square of 0.44. On their own k-mesh, these sums have 0.052 states per eV and atom at the Fermi level.", "The resistivity times λ is 639 × 10⁻¹⁶ Ω m² along a, 1700 along b and 1700 along c, with a harmonic mean of 1100. A product of over 999 isn't given as a value, since it is only rough, and the k-mesh's noise can make it far too low.", "In this method it has few carriers, whose number rests on a slight overlap of the bands, so these figures are only rough.", "The remaining notes are on the crystal's structure and ground state.", "r²SCAN puts ytterbium's filled 4f states too high, which often closes a gap. In that functional the crystal's electrons nearly fill whole bands, so the real one may well be a semiconductor.", "Spin–orbit coupling takes the ground state's density of states at the Fermi level from 0.09 to 4.47 per eV per atom. So large a change may come from a sharp peak, and is then unreliable."]}, "run_times": {"this_property": ["r²SCAN+rVV10 single point with band energies, 7 runs (9 atoms, 150 k-points): from 8 s (bands at 60 k-points) to 96 s (bands at 866 k-points) on 16 vCPUs, summing to 5.2 min.", "BoltzTraP2, band interpolation and Boltzmann transport, 4 runs (9 atoms, 9 bands): from 4 s (60 irreducible k-points) to 6 s (866 irreducible k-points) on 4 vCPUs (AMD EPYC), summing to 21 s.", "Together these used 84 vCPU-minutes."]}}